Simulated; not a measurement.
{"formula": "CsTl3U2Te6", "space_group": "C2/m", "property": "orbital make-up of the electronic states", "method": {"name": "r²SCAN+rVV10, with Löwdin's projections of the states", "program": "our DFT code", "known_error": "In our tests on 61 crystals, our DFT code and VASP agreed within 0.05 eV on a centre and 1 point on a share nine times in ten, but another choice of orbitals often changes a share by 10 to 60% of itself, and typically moves a centre by 0.1 eV, or by 0.3 for an early metal's d and 0.7 for a metal's p."}, "notes": ["Our DFT code projects the states on free atoms' orbitals, made orthogonal by Löwdin's method, and our own script averages over energy, so counts and shares are approximate.", "A shell's centre is the mean energy of the middle 80% of its filled states, over all its element's atoms, and its marks are the means around their 10% and 90% points. Its count includes its share of the bonds, so a formally empty shell has one too.", "In reality the 5f states of U are much changed by spin–orbit coupling and by correlation, which are left out, so their figures are only a rough guide.", "The shares of the highest filled and the lowest empty state are means over any states that are degenerate with them. Those within 0.3 eV can differ, since a flatter band nearby can outweigh that state.", "The rest of the states lies in shells that aren't named, such as most elements' outer s, or in no orbital, as between the atoms. Most metals' empty p shells aren't projected on, so their neighbours' counts and shares take in part of that weight.", "The empty d shell of Cs isn't projected on, so the other atoms' shares take in part of that weight.", "The d shell of U is wide enough to take in part of the neighbours' states, so its weight in the filled states can be too high.", "These states are calculated without spin–orbit coupling, which would split Cs 5p, Te 5p and Tl 6p.", "The remaining notes are on the crystal's structure and ground state.", "A partly filled 5f shell has several states in r²SCAN, and a calculation can end in one that is up to 0.1 eV per atom above the lowest, with another gap and another ranking of the magnetic orders.", "The ground state's moments on uranium are the spins alone, without the orbital moments that spin–orbit coupling brings. The real moments on uranium, and their order, may be quite different, or they may vanish.", "With spin–orbit coupling a gap in r²SCAN+rVV10 is usually too narrow, so it needn't be nearer the real one than the gap without.", "r²SCAN+rVV10 can choose the wrong magnetic order, or give one to a crystal that really has none."], "caution": "The crystal's structure or ground state is in some doubt; see the notes after the results.", "values": {"filled_shells": {"Cs 5p": {"electrons_per_atom": 6.0, "centre_eV": -8.47, "lower_mark_eV": -8.8, "upper_mark_eV": -8.2}, "Tl 6s": {"electrons_per_atom": 1.9, "centre_eV": -4.98, "lower_mark_eV": -6.1, "upper_mark_eV": -1.1}, "Tl 6p": {"electrons_per_atom": 1.1, "centre_eV": null, "lower_mark_eV": null, "upper_mark_eV": -1.3}, "U 6d": {"electrons_per_atom": 2.4, "centre_eV": null, "lower_mark_eV": null, "upper_mark_eV": -1.1}, "U 5f": {"electrons_per_atom": 2.9, "centre_eV": -0.64, "lower_mark_eV": -1.7, "upper_mark_eV": -0.2}, "Te 5s": {"electrons_per_atom": 1.7, "centre_eV": -10.51, "lower_mark_eV": -11.3, "upper_mark_eV": -8.7}, "Te 5p": {"electrons_per_atom": 4.4, "centre_eV": -1.96, "lower_mark_eV": -3.8, "upper_mark_eV": -0.8}}, "shares_within_0.3_eV_of_the_valence_band_top_percent": {"U 5f": 39, "Te 5p": 39, "Tl 6s": 11, "U 6d": 7, "Tl 6p": 1, "Te 5s": 1, "the rest": 2}, "shares_within_0.3_eV_of_the_conduction_band_bottom_percent": {"U 5f": 70, "Te 5p": 21, "U 6d": 3, "Tl 6p": 3, "Tl 6s": 1, "the rest": 2}, "shares_of_the_highest_filled_state_percent": {"Te 5p": 52, "U 5f": 24, "Tl 6s": 15, "U 6d": 4, "Tl 6p": 2, "Te 5s": 1, "the rest": 2}, "shares_of_the_lowest_empty_state_percent": {"U 5f": 77, "Te 5p": 15, "Tl 6p": 3, "U 6d": 2, "the rest": 2}}, "structure": {"cell": {"a": 20.718, "b": 4.582, "c": 9.766, "beta": 99.81}, "sites": [["Cs", "2a", 0, 0, 0], ["Tl", "2c", 0, 0, 0.5], ["Tl", "4i", 0.3427, 0, 0.1611], ["U", "4i", 0.3228, 0, 0.6595], ["Te", "4i", 0.1718, 0, 0.568], ["Te", "4i", 0.1863, 0, 0.1296], ["Te", "4i", 0.4641, 0, 0.7103]], "relaxed_in": "r²SCAN+rVV10", "starting_structure": "a calculated one from the Alexandria database"}, "ground_state": {"method": "r²SCAN+rVV10", "program": "our DFT code", "energy_above_hull_meV_per_atom": 57, "magnetic_order": "antiferromagnetic"}, "notes_on_the_results": {"notes": ["Part of Tl 6p lies far down, among the s bands, which pull its lower mark down to −10.5 eV, and can pull its centre too, which comes out at −3.50 eV, so neither is given as a value.", "Part of U 6d lies far down, among the s bands, which pull its lower mark down to −10.2 eV, and can pull its centre too, which comes out at −3.11 eV, so neither is given as a value.", "Energies are from the valence-band top, and states are counted down to −12 eV, or −17 for Cs 5p, Tl 6s, Tl 6p, U 6d, Te 5s and Te 5p. A shell may have gaps between its marks, so its centre is a mean and needn't be a level. Weight in a distant band can pull a mark far out, and the centre too.", "The highest energy at which Cs 5p holds most of the states is −8.16 eV, and the next band begins 2.10 eV above that.", "The remaining notes are on the crystal's structure and ground state.", "In r²SCAN+rVV10, a gap as narrow as this crystal's is often half the real one, or less."]}, "run_times": {"this_property": ["Our DFT code, r²SCAN+rVV10 single point with density of states (12 atoms, 147 k-points, 1,014-point k-mesh for the density of states, spin-polarised): 23 min on 16 vCPUs (Intel Xeon)."]}}